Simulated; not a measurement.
{"formula": "Na2TlLaBr6", "space_group": "R3", "property": "orbital make-up of the electronic states", "method": {"name": "r²SCAN+rVV10, with Löwdin's projections of the states", "program": "our DFT code", "known_error": "In our tests on 61 crystals, our DFT code and VASP agreed within 0.05 eV on a centre and 1 point on a share nine times in ten, but another choice of orbitals often changes a share by 10 to 60% of itself, and typically moves a centre by 0.1 eV, or by 0.3 for an early metal's d and 0.7 for a metal's p."}, "notes": ["Our DFT code projects the states on free atoms' orbitals, made orthogonal by Löwdin's method, and our own script averages over energy, so counts and shares are approximate.", "A shell's centre is the mean energy of the middle 80% of its filled states, over all its element's atoms, and its marks are the means around their 10% and 90% points. Its count includes its share of the bonds, so a formally empty shell has one too.", "Energies are from the valence-band top, and states are counted down to −12 eV, or −17 for Tl 6s, Tl 6p, La 5d and Br 4p. A shell may have gaps between its marks, so its centre is a mean and needn't be a level. Weight in a distant band can pull a mark far out, and the centre too.", "The shares of the highest filled and the lowest empty state are means over any states that are degenerate with them. Those within 0.3 eV can differ, since a flatter band nearby can outweigh that state.", "The rest of the states lies in shells that aren't named, such as most elements' outer s, or in no orbital, as between the atoms. Most metals' empty p shells aren't projected on, so their neighbours' counts and shares take in part of that weight.", "The d shell of La is wide enough to take in part of the neighbours' states, so its weight in the filled states can be too high.", "The f shell of La is empty in the free atom, so its count is mixed in from other states, and its weight in the filled states depends much on the projection.", "r²SCAN puts the empty f levels of La too low, so their share of the lowest empty states can be too high.", "These states are calculated without spin–orbit coupling, which would split Br 4p and Tl 6p.", "The remaining notes are on the crystal's structure and ground state.", "Without spin–orbit coupling, the gap in r²SCAN+rVV10 of a halide of Tl or Pb is typically about 10% too narrow.", "With spin–orbit coupling a gap in r²SCAN+rVV10 is usually too narrow, so it needn't be nearer the real one than the gap without."], "values": {"filled_shells": {"Tl 6s": {"electrons_per_atom": 2.0, "centre_eV": -3.19, "lower_mark_eV": -4.2, "upper_mark_eV": -0.1}, "Tl 6p": {"electrons_per_atom": 0.8, "centre_eV": null, "lower_mark_eV": null, "upper_mark_eV": -1.2}, "La 5d": {"electrons_per_atom": 1.6, "centre_eV": null, "lower_mark_eV": null, "upper_mark_eV": -1.2}, "La 4f": {"electrons_per_atom": 0.2, "centre_eV": -1.16, "lower_mark_eV": -2.0, "upper_mark_eV": -0.6}, "Br 4p": {"electrons_per_atom": 5.5, "centre_eV": -1.51, "lower_mark_eV": -2.4, "upper_mark_eV": -0.7}}, "shares_within_0.3_eV_of_the_valence_band_top_percent": {"Br 4p": 73, "Tl 6s": 23, "La 5d": 2, "La 4f": 1, "the rest": 1}, "shares_within_0.3_eV_of_the_conduction_band_bottom_percent": {"La 4f": 97, "Br 4p": 1, "Tl 6p": 1, "the rest": 1}, "shares_of_the_highest_filled_state_percent": {"Br 4p": 71, "Tl 6s": 24, "La 5d": 2, "La 4f": 1, "the rest": 2}, "shares_of_the_lowest_empty_state_percent": {"La 4f": 98, "Tl 6p": 1, "the rest": 1}}, "structure": {"cell": {"a": 7.569, "c": 20.279}, "sites": [["Na", "3a", 0, 0, 0], ["Na", "3a", 0, 0, 0.4873], ["Tl", "3a", 0, 0, 0.2029], ["La", "3a", 0, 0, 0.6834], ["Br", "9b", 0.0119, 0.3494, 0.7518], ["Br", "9b", 0.0138, 0.6046, 0.2537]], "relaxed_in": "r²SCAN+rVV10", "starting_structure": "a calculated one from the Alexandria database"}, "ground_state": {"method": "r²SCAN+rVV10", "program": "our DFT code", "energy_above_hull_meV_per_atom": 65, "magnetic_order": "none"}, "notes_on_the_results": {"notes": ["Part of Tl 6p lies far down, among the s bands, which pull its lower mark down to −13.6 eV, and can pull its centre too, which comes out at −3.74 eV, so neither is given as a value.", "Part of La 5d lies far down, among the s bands, which pull its lower mark down to −13.0 eV, and can pull its centre too, which comes out at −3.05 eV, so neither is given as a value."]}, "run_times": {"this_property": ["Our DFT code, r²SCAN+rVV10 single point with density of states (10 atoms, 4×4×4 k-mesh, 9×9×9 k-mesh for the density of states): 41 s on 16 vCPUs (Intel Xeon)."]}}